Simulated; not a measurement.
{"formula": "MgBeO2", "space_group": "Pna2_1", "property": "point defect", "of": {"defect": "Al on Be's site"}, "method": {"name": "r²SCAN supercell at one k-point, searched from several starting structures in PBEsol, relaxed in VASP, given its energies by single points in our DFT code, corrected for its size, and set against HSE06's band edges", "program": "VASP 6.6.1 for the supercells' structures, with our DFT code for their energies, our DFT code for the band edges and the permittivity, and pydefect 0.10.1 for the correction", "known_error": "Twenty donors' levels were 0.15 eV from measured ones on average, but the seven deeper than 0.1 eV were 0.4 off and the worst 1.4; formation energies were 0.5 eV off for Schottky and Frenkel pairs, nearly all in halides, and a like calculation of neutral oxygen vacancies was 0.8 eV off. All those tests but the oxygen vacancies' had VASP's energies for the supercells, and not our DFT code's. The cells weren't relaxed again in our DFT code, which would usually change the energies only slightly."}, "notes": ["Charges from +1 to −1 were calculated, in a supercell of 128 atoms whose images lie 11.1 Å apart. There, at one mean-value k-point, away from Γ, VASP relaxed eleven defect structures with PBEsol, and then, with r²SCAN, the best at each charge that the defect held. A relaxation stops, often at its first step in the second functional, once it is predicted to gain under 4 meV more in the first or 8 meV in the second, and that gain is counted. One that runs out of steps may have up to 50 meV left. The size correction (after Kumagai and Oba) uses a static permittivity of 6.5 to 7.8 by axis.", "The remaining notes are on the crystal's structure and ground state.", "The gap in r²SCAN is typically 20 to 30% too narrow, by our tests."], "caution": "Some of these results are doubtful; see the notes after them.", "values": {"host_band_gap_eV": 6.55, "stable_charges": [1, 0], "further_charges_may_be_stable": true, "transition_levels": [{"charges": "+1/0", "above_valence_band_eV": null, "below_conduction_band_eV": null}], "formation_energy_with_fermi_level_at_valence_band_top_eV": {"+1": -4.39, "0": null}, "formation_energy_with_fermi_level_in_mid_gap_eV": -1.12, "growth_for_these_energies": {"favours_the_defect": "most", "chemical_potentials_from_elements_at_0_K_eV": {"Al": 0.0, "Be": -0.34}, "in_equilibrium_with": ["the phases into which the crystal would decompose, in its place", "elemental Al", "solid BeO from the Materials Project", "solid MgO from the Materials Project", "solid MgAl₂O₄ from the Materials Project"]}}, "structure": {"cell": {"a": 5.135, "b": 6.017, "c": 4.679}, "sites": [["Mg", "4a", 0.099, 0.1213, 0], ["Be", "4a", 0.0703, 0.6247, 0.0152], ["O", "4a", 0.0468, 0.5982, 0.3634], ["O", "4a", 0.1083, 0.1504, 0.4261]], "relaxed_in": "r²SCAN", "starting_structure": "a calculated one from the Alexandria database"}, "ground_state": {"method": "r²SCAN", "program": "our DFT code", "energy_above_hull_meV_per_atom": 103, "magnetic_order": "none"}, "notes_on_the_results": {"notes": ["Aligned by the mean electrostatic potential, HSE06's valence-band top lies 0.84 eV below r²SCAN's, and its conduction-band bottom 0.15 eV above r²SCAN's, whose gap is 5.56 eV with the supercell's settings. Unless it is said below, a deep level stays put while those edges move, so its depth changes by that edge's shift.", "The formation energies and levels are from single points in our DFT code with r²SCAN, at the same k-point, on the structures that VASP relaxed: the perfect cell's and the defect's at charges of +1 and −1. The elements' energies are our DFT code's too, as the chemical potentials are. The structures, the spins, the orbitals that decide which states count, the trapped electron's binding and the band masses are VASP's. So are r²SCAN's own gap and band edges above.", "The level (+1/0) isn't settled: at a charge of 0, the search for a trapped electron found only one that has at most a quarter of its orbital on any one atom, and whose depth this method can't give. Such a carrier can still be a small polaron that one atom shares with its neighbours. By r²SCAN or r²SCAN+rVV10, with the self-interaction taken out, most that we examined had over two thirds of their orbital on seven atoms. It isn't known whether the defect can turn negative.", "At a charge of +1, it has 4 O at 1.74 Å, where Be had 4 O at 1.63 to 1.71 Å.", "These energies put the crystal 103 meV per atom above its competing phases of other formulas, so it is taken as level with them, which narrows the chemical potentials' range or fixes them.", "These further numbers aren't settled. At a charge of 0 the search for a trapped electron found one that is bound by 0.56 eV, but only 19% of it lies on its leading atom. The distortion that traps the electron costs 2.16 eV, so that its light would peak at 3.83 eV.", "These numbers aren't settled, and are only for information. With the Fermi level at the valence-band top, the formation energy came out at 2.04 eV or less at a charge of 0. A bound isn't a run's energy, but that of the next charge with a weakly bound carrier added.", "With the Fermi level at the valence-band top, the formation energy is 8.91 eV at a charge of −1. By these runs that charge is never stable, and in a larger cell the defect may not keep it.", "O₂ is taken as no richer than at 1000 K and 1 bar, and all else is at 0 K. With the Fermi level less than 4.39 eV above the valence-band top its energy is below zero, so it would form until it had pushed the Fermi level back. No growth is in equilibrium with so unstable a crystal. Its own atoms' chemical potentials are on average 0.10 eV higher than those that are used, and one element's may be many times that, which would shift the formation energies, but not the levels.", "Only the nearest neighbours are listed, so longer bonds may be left out. HSE06 often makes so wide a gap too narrow, by a few tenths of an eV or, in the widest, by over 2 eV, so levels may lie further from one edge or both than is given, and one just inside the true gap may be missed. The edges' error also passes into the formation energies of charged states, and of those with a shallow or localised carrier."]}, "run_times": {"this_property": ["Our DFT code, r²SCAN single point (16 atoms, 72 k-points): 13 s on 4 vCPUs (Intel Xeon).", "Our DFT code, HSE06 single point with band energies (16 atoms, 36 k-points, bands at 1 k-point): 20 s on 16 vCPUs (Intel Xeon).", "Our DFT code, r²SCAN single point with band energies (16 atoms, 180 k-points, bands at 4 k-points): 17 s on 4 vCPUs (Intel Xeon).", "Our DFT code, r²SCAN DFPT Γ-point phonons, permittivity and Born charges with their ground state (16 atoms, 72 k-points, further k-points of its own for the field's response): 23 s on 16 vCPUs (AMD EPYC).", "pydefect, finite-size charge corrections, 13 runs: 2 to 3 s each on 4 vCPUs, summing to 31 s.", "Our DFT code, r²SCAN single point, 3 runs (128 atoms, 1 k-point): from 38 s (charged cell) to 49 s on 4 vCPUs (Intel Xeon), summing to 2.3 min.", "Its runs, timed or not, include those on the perfect crystal, and any on an element, but not those behind its hull of competing phases."]}}